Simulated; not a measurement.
{"formula": "Mn3CrS6", "space_group": "R-3", "property": "lattice thermal conductivity", "of": {"temperature_K": 600}, "method": {"name": "the phonons' Boltzmann equation with three-phonon, four-phonon and isotope scattering but none by electrons or spins, and wave-like tunnelling between branches, on forces from r²SCAN", "program": "The DFT code, phono3py 4.13 and FourPhonon 1.3, with our own scripts for the force constants", "known_error": "In our test on six metals, against the lattice's part in published calculations that have the electrons' scattering, three came within 15% and three were about 2 to 4 times too high, and four carbides and nitrides that we checked for their high values were 4 to 9 times too high."}, "notes": ["The crystal is taken as perfectly ordered, and any mixing of its elements on one kind of site, as in a solid solution, would usually lower the conductivity, and greatly if their masses differ widely.", "The conductivity is a mean over directions, for the perfect lattice as it is at 0 K, whether or not that survives to this temperature.", "The force constants were fitted to the forces in 142 randomly displaced supercells, without the long-range forces of Born charges, which need a gap.", "The forces are those of the ferromagnetic state that was calculated, at 0 K. Heat that the spins carry is left out, and so is their scattering of phonons. That scattering would lower the lattice's part, above all where the spins are disordered.", "In r²SCAN the crystal has no gap, or one of under 0.1 eV. Heat that electrons carry, which is most of a good metal's, is left out, and so is their scattering of phonons. In our test, InAs, InSb and black phosphorus, whose calculated gaps are under 0.1 eV, came within 13% of their measured conductivities. Cu, TiC and θ-TaN came within 15% of the lattice's part in published calculations that have that scattering, but W was 4 times as high. Al was about 2 to 3.5 times as high as published even without it. TiN, HfN, TaC and NbC, which were checked for their high values, were 4 to 9 times as high as published lattice parts.", "The strongest bonds set the cubic forces' share, which says little of a loosely held atom.", "The carriers' medians are weighted by the heat that each mode carries, and that of the free path needn't be the product of the other two. These medians follow whichever modes still carry the heat, so more scattering can raise them.", "Branches are counted from the lowest at each wavevector.", "The phonons' mesh has 1,089 wavevectors, and a listed mode's share of the heat is that of all its equivalent wavevectors together. The modes nearest Γ also stand for the longer waves that the mesh misses, so their shares, and those of the lowest frequencies, depend on the mesh.", "Tunnelling between branches is in the conductivity, and is left out of the shares of the heat and of the medians.", "An element's sites are numbered in the order in which the structure lists them.", "The heat capacity and the diffusivity too are the vibrations' alone.", "The supercells' electrons are smeared by 0.2 eV, which weakens any anomaly that comes from the Fermi surface.", "Wavevectors q are in the reciprocal axes of the conventional cell.", "The remaining notes are on the crystal's structure and ground state.", "Without a U, r²SCAN can turn an insulating sulfide or selenide with moments into a metal, as r²SCAN did GaV₄S₈ in our tests, though most such metals had no gap in HSE06 either.", "r²SCAN can give a metal moments that are too large, or that the real one lacks, and can choose the wrong order."], "caution": "Some of these results are doubtful; see the notes after them.", "values": {"conductivity_W_per_m_K": 1.4, "conductivity_by_axis_W_per_m_K": {"a": 1.4, "b": 1.4, "c": 1.3}, "isotopically_pure_conductivity_W_per_m_K": 1.4, "conductivity_in_100_nm_grains_W_per_m_K": 1.2, "conductivity_by_axis_within_one_100_nm_grain_W_per_m_K": {"a": 1.3, "b": 1.3, "c": 1.1}, "frequency_below_which_heat_is_carried_in_100_nm_grains_cm-1": {"50%": 66, "90%": 186}, "percent_of_heat_by_the_lowest_three_branches_in_100_nm_grains": 77, "lattice_thermal_diffusivity_mm2_per_s": 0.62, "isochoric_heat_capacity_MJ_per_m3_K": 2.22, "heat_carriers": {"median_free_path_nm": 7.2, "median_speed_km_per_s": 2.8, "median_lifetime_ps": 2.4, "percent_of_heat_capacity_that_carries_half_the_heat": 0.91}, "frequency_below_which_heat_is_carried_cm-1": {"50%": 61, "90%": 160}, "percent_of_heat_by_frequency_cm-1": {"0 to 25": 8, "25 to 50": 32, "50 to 75": 25, "75 to 100": 15, "100 to 125": 6, "125 to 150": 3, "150 to 175": 2, "175 to 200": 2, "200 to 225": 2, "225 to 250": 2, "over 250": 3}, "percent_of_heat_by_branch": {"1": 16, "2": 35, "3": 29, "4": 3, "5": 2, "6": 1, "7 to 30": 14}, "modes_that_carry_the_most_heat": [{"branch": 3, "at": "q = (1/11, 0, 0)", "equivalent_wavevectors": 6, "frequency_cm-1": 32, "speed_km_per_s": 5.4, "lifetime_ps": 9.8, "percent_of_heat": 6.0}, {"branch": 2, "at": "q = (1/11, 0, 0)", "equivalent_wavevectors": 6, "frequency_cm-1": 19, "speed_km_per_s": 3.3, "lifetime_ps": 21, "percent_of_heat": 4.7}, {"branch": 2, "at": "q = (1/11, 0, 1/3)", "equivalent_wavevectors": 6, "frequency_cm-1": 27, "speed_km_per_s": 3.0, "lifetime_ps": 20, "percent_of_heat": 3.9}, {"branch": 3, "at": "q = (0, 0, 1/3)", "equivalent_wavevectors": 2, "frequency_cm-1": 32, "speed_km_per_s": 4.8, "lifetime_ps": 17, "percent_of_heat": 3.7}, {"branch": 2, "at": "q = (0, 1/11, 1/3)", "equivalent_wavevectors": 6, "frequency_cm-1": 27, "speed_km_per_s": 3.0, "lifetime_ps": 15, "percent_of_heat": 2.7}, {"branch": 3, "at": "q = (1/11, 1/11, 0)", "equivalent_wavevectors": 6, "frequency_cm-1": 54, "speed_km_per_s": 5.1, "lifetime_ps": 4.5, "percent_of_heat": 2.0}, {"branch": 3, "at": "q = (0, 1/11, 1/3)", "equivalent_wavevectors": 6, "frequency_cm-1": 43, "speed_km_per_s": 4.8, "lifetime_ps": 4.2, "percent_of_heat": 1.9}, {"branch": 3, "at": "q = (2/11, −1/11, 1/3)", "equivalent_wavevectors": 6, "frequency_cm-1": 62, "speed_km_per_s": 4.8, "lifetime_ps": 3.9, "percent_of_heat": 1.4}], "heat_capacity_weighted_anharmonic_linewidth_percent_of_frequency": 7.3, "cubic_forces_at_classical_thermal_displacements_percent_of_harmonic": 29, "four_phonon_percent_of_heat_carrying_phonons_scattering": 8, "tunnelling_percent_of_conductivity": 29}, "structure": {"cell": {"a": 6.081, "c": 17.095}, "sites": [["Mn", "3a", 0, 0, 0], ["Mn", "6c", 0, 0, 0.323], ["Cr", "3b", 0, 0, 0.5], ["S", "18f", 0.0031, 0.3176, 0.5873]], "relaxed_in": "r²SCAN", "starting_structure": "a calculated one from the Alexandria database"}, "ground_state": {"method": "r²SCAN", "program": "dft", "energy_above_hull_meV_per_atom": 72, "magnetic_order": "ferromagnetic"}, "notes_on_the_results": {"notes": ["The conductivity would be 7% higher without four-phonon scattering, and unchanged in the relaxation-time approximation.", "Our own correction for the longest sound waves, which phono3py's mesh samples poorly, gives 8% of the conductivity.", "The grains' walls are taken to scatter every phonon. The conductivity in grains includes 0.39 W/(m K) of tunnelling, which was calculated again with the walls' scattering added to the modes' widths. The values by axis within one grain include tunnelling.", "Tunnelling isn't calculated again for the mean values without four-phonon scattering and with one isotope of each element, but is held at 0.39 W/(m K).", "By the fitted force constants, the lowest optical mode at Γ is 122 cm⁻¹, moving the atoms mostly along c, with 80% of its kinetic energy on Mn (61% on Mn1 and 18% on Mn2) and 20% on S; and the lowest mode of the waves that double the cell, at q = (0, 0, 3/2), is 64 cm⁻¹, moving the atoms mostly perpendicular to c, with 53% of its kinetic energy on Mn (39% on Mn2 and 14% on Mn1) and 47% on S. A mode can be low because its atoms are heavy, so these shares needn't show which atom is held most loosely.", "At 600 K its phonons are strongly damped. Heat then also shifts their frequencies, which is left out, and can change the value by a third or more.", "A separate calculation of its harmonic spectrum, by frozen waves, found no imaginary mode at its own wavevectors.", "The remaining notes are on the crystal's structure and ground state.", "The Mn ions lie on a symmetry axis and, by a rough count from the net moment, may have their d level partly filled, and no run started from a Jahn–Teller distortion that alternates from ion to ion. So r²SCAN could have missed a gap that needs such a distortion, or an order of the orbitals or charges."]}, "run_times": {"this_property": ["Drawing of randomly displaced supercells: 1 s on 4 vCPUs (AMD EPYC).", "r²SCAN single point, 146 runs (spin-polarised): from 25 s (50 atoms, 16 k-points) to 2.0 min (50 atoms, 60 k-points) on 16 vCPUs (AMD EPYC), summing to 1.7 h.", "phono3py and FourPhonon, phonon Boltzmann transport with three-phonon scattering and randomly sampled four-phonon processes, after a fit of force constants to given forces (10 atoms, 1,089 three-phonon q-points): 3.6 min on 16 vCPUs (AMD EPYC).", "Together these used 28 vCPU-hours."]}}